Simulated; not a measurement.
{"property": "core-level binding energies and their shifts (XPS)", "surface": "amorphous Al₂O₃ with 7.2 OH per nm²", "species": "Ru(dmbd)(CO)3 (tricarbonyl(2,3-dimethylbutadiene)ruthenium), adsorbed whole. Its O is near enough to the surface's Al for a long or partial bond.", "structure_from": "r²SCAN+rVV10 in our DFT code relaxed it, after a search with a learned potential. It's the lowest structure found in which the adsorbate stays whole, and its reactions, which may lead lower, weren't searched for. In that functional it lies at -0.98 eV from the clean slab and the free adsorbate.", "series": ["Core levels after adsorption of compounds of Ru on amorphous Al₂O₃ with 7.2 OH per nm², changing the ligands"], "slab": "The slab was cut from a glass that the learned potential PET-MAD-S 1.6 quenched from the melt, and that r²SCAN+rVV10 relaxed to zero stress. Its lower part is held, and carries three split water molecules. That potential placed the water, and annealed the slab, and r²SCAN+rVV10 then chose among several forms. Here its cell has 36 Al, 64 O, 24 H, Ru and 9 C in all, on 1.11 nm², which makes 0.90 of the added species per nm². This is one patch of 1.1 nm² of one glass, whose sites differ from each other and from other patches'. The clean face is metastable, as a rearranged form of a slab of 111 atoms lies about 1.0 eV lower in r²SCAN+rVV10.", "definition": "A binding energy is the energy that takes one electron out of that atom's core shell, with the other electrons relaxed and the nuclei held, as in the main line of an X-ray photoelectron spectrum (XPS). It counts from the clean face's vacuum level, with the substrate's own lines held where they are on the clean face, as spectra are aligned in practice. A measured spectrum counts from the sample's Fermi level, and so lies several eV lower, so it's the distances between the lines here, the substrate's included, that compare with one. A shift is this line less the other, so that a positive one is a higher binding energy. Its initial-state part is the change in the depth of the shell's Kohn–Sham level without a hole, and its final-state part is the rest, which is negative where the hole is better screened. Satellites, multiplets and vibrations are left out.", "method": "Plane-wave PAW DFT in VASP 6.6.1, in r²SCAN, HSE06 and PBEsol, all on that one structure, with a cutoff of 450 eV, real-space projectors, Gaussian smearing of 0.05 eV, the Γ point, and the Coulomb kernel cut off across the vacuum. The PAW files are Al_GW, O, H, Ru and C. Each energy is the difference of two self-consistent total energies, with and without the hole (ΔSCF). The hole is spherical and has no spin, and the rest of the core is frozen. The runs have no spin. The electron leaves the slab. Our own classical correction turns the thin slab, with a hole in every cell, into a thick solid with one hole. It treats the hole as a charge in a layered dielectric (after Komsa and Pasquarello, Phys. Rev. Lett. 110, 095505, 2013), whose permittivity is the slab's own answer to a field in r²SCAN. With a hole the bands' fillings are held, with few or no empty bands, so VASP's warnings of too few bands and of their order are expected. The energy is minimised until a step gains under 3 meV, or for at most 16 steps (twice, if those still gain over 30), in PBEsol from the ground state's orbitals, and then in each other functional from the last one's. That aims at the state which grows out of the ground state, though where the hole pulls an empty level down, electrons can drift into it. Charges are Bader's, from critic2, and count the hole's own. They're only a rough guide to a shift, since a hole makes its atom's basin swell, and the border between two atoms of one element moves easily. So a species' gain of Bader electrons overstates what the hole draws from the slab, most of all where its atom is bonded to the surface. A bond here is a distance within about 0.4 Å of the sum of two covalent radii.", "scale": "The calculation gives only differences, so each functional is made to match one measured line of each element, which no shift depends on: Ru 3d5/2 at 280 eV from the Fermi level in ruthenium (as given by the X-Ray Data Booklet), with HSE06 made to match r²SCAN on RuCp2 gas instead; O 1s at 539.9 eV in H2O gas (as given by Ozaki et al., 2016); C 1s at 290.84 eV in CH4 gas (as given by Wang and Chong, 2025); Al 2p3/2 at 72.7 eV from the Fermi level in aluminium (as given by Preobrajenski et al., 2021), with HSE06 made to match r²SCAN on AlCl3 gas instead. ", "known_errors": "Our lab check was on OH, water and small molecules on oxides, half of them on TiO₂. r²SCAN missed 14 measured shifts between two lines of one element in one sample by 0.30 eV on average, or 11% of their mean size (HSE06 by 0.31 eV and PBEsol by 0.29 eV), and by 1.1 at most, and had the right sign in 14 of the 14 of 0.2 eV or more. It missed 4 distances between lines of unlike elements by 0.34 eV on average, or 0.16% (HSE06 by 0.26 eV and PBEsol by 0.53 eV), and by 0.5 at most. That met our own marks. It had no case like this one, with such a species on this sort of substrate, so these values' errors may be larger. A transition metal's own line in a compound is less sure: r²SCAN missed 6 measured shifts of Ti, Cr, Fe and Co between gases by 0.45 eV on average, or 18% (HSE06 by 0.30 eV). The scale of Ru and Al is set in a metallic crystal, and carries over to other materials less well. On such scales r²SCAN's binding energies of gases were off from measurements by -0.1 to +0.1 eV for Sn, -1.2 to -0.3 eV for Ti, -1.1 to -0.3 eV for Cr, +0.3 to +0.4 eV for Fe and +0.2 to +0.9 eV for Co (at most 0.3%), and no other element was tested. A distance between such a line and another element's has that error too, and shifts between like compounds should be surer. On the molecules by which we chose the PAW files, r²SCAN's shifts differed on average from those of all-electron PySCF, whose whole core relaxes, by 0.34 eV for Ru (5%; 3 molecules; 0.07 eV in the final-state part alone), 0.03 eV for O (2%; 8 molecules; 0.05 eV in the final-state part alone), 0.05 eV for C (1%; 10 molecules; 0.03 eV in the final-state part alone) and 0.15 eV for Al (6%; 6 molecules; 0.09 eV in the final-state part alone). In tests on a few insulators and semiconductors, a line moved by 0.03 eV on average and 0.16 at most with the holes twice as far apart, at the same coverage (21 holes, in PBEsol); by 0.03 eV on average and 0.10 at most with a thicker slab (9 holes, in PBEsol); by 0.01 eV on average and 0.08 at most with a finer k-mesh (15 holes, in PBEsol); by 0.03 eV on average and 0.13 at most with a cutoff of 600 eV and exact projectors (9 holes, in r²SCAN). Between our thin slabs of one compound, the distance of the substrate's own lines from each other varies by up to about 0.4 eV (0.7 in SrTiO₃). No shift of a surface species from a free molecule was checked against measurements, and such a one also has the error of the face's vacuum level. The lines are for this coverage, and include the field of the species in the other cells. In three PBEsol tests outside metals, a quarter of the coverage moved a line by 0.14 to 0.37 eV, or 14 to 27% of the species' change to the vacuum level. A line also depends on its structure: bonds 0.02 Å shorter moved one molecule's Hf 4f by 0.22 eV.", "substrate": {"about": "Its own lines are of a hole on one atom near the clean slab's middle, which is only 5 Å under its outermost atoms, moved by their initial-state shifts to the mean of that element's atoms there.", "binding_energy_eV": {"Al 2p3/2": {"r²SCAN": 79.2, "HSE06": 79.16, "PBEsol": 78.93}, "O 1s": {"r²SCAN": 536.03, "HSE06": 535.99, "PBEsol": 536.04}}, "standard_deviation_of_those_atoms'_levels_in_r²SCAN_eV": {"Al": 0.38, "O": 0.44}, "electronic_permittivity_in_the_slab's_middle_in_r²SCAN": 2.8, "change_of_the_vacuum_level_from_the_clean_face's_in_r²SCAN_eV": -0.21}, "lines": [{"line": "Ru 3d5/2", "atom": "Ru1", "which_is": "Ru in Ru(dmbd)(CO)3 (which has no bond to the surface), bonded to 7 C", "atoms_like_it_with_itself": 1, "bond_lengths_ang": {"C": "1.90 to 2.24"}, "height_over_the_clean_face's_outermost_heavy_atom_ang": 1.7, "binding_energy_eV": {"r²SCAN": 287.18, "HSE06": 287.05, "PBEsol": 286.93}, "shifts": [{"from": "free Ru(dmbd)(CO)3's Ru bonded to 7 C", "eV": {"r²SCAN": -0.23, "HSE06": -0.2, "PBEsol": -0.29}, "initial-state_part_in_r²SCAN_eV": 0.51, "final-state_part_in_r²SCAN_eV": -0.74}], "in_r²SCAN": {"bader_charge_without_and_with_the_hole_e": [0.73, 0.36], "species'_gain_of_bader_electrons_with_the_hole": 0.07, "correction_for_the_hole's_images_already_included_eV": 3.23}}, {"line": "O 1s", "atom": "O2", "which_is": "O in Ru(dmbd)(CO)3 (which has no bond to the surface), bonded to C", "atoms_like_it_with_itself": 3, "bond_lengths_ang": {"C": [1.14]}, "height_over_the_clean_face's_outermost_heavy_atom_ang": 4.2, "binding_energy_eV": {"r²SCAN": 539.02, "HSE06": 539.11, "PBEsol": 538.96}, "shifts": [{"from": "the substrate's own line", "eV": {"r²SCAN": 2.98, "HSE06": 3.12, "PBEsol": 2.92}, "initial-state_part_in_r²SCAN_eV": 3.08, "final-state_part_in_r²SCAN_eV": -0.1}, {"from": "free Ru(dmbd)(CO)3's O bonded to C", "eV": {"r²SCAN": -0.15, "HSE06": -0.12, "PBEsol": -0.22}, "initial-state_part_in_r²SCAN_eV": 0.53, "final-state_part_in_r²SCAN_eV": -0.68}], "in_r²SCAN": {"bader_charge_without_and_with_the_hole_e": [-1.15, -0.68], "species'_gain_of_bader_electrons_with_the_hole": 0.06, "range_of_the_like_atoms'_initial-state_shifts_from_this_one_eV": [-0.03, 0.1], "correction_for_the_hole's_images_already_included_eV": 3.34}}, {"line": "C 1s", "atom": "C3", "which_is": "C in Ru(dmbd)(CO)3 (which has no bond to the surface), bonded to 2 H, C and Ru", "atoms_like_it_with_itself": 2, "bond_lengths_ang": {"H": [1.08, 1.09], "C": [1.44], "Ru": [2.21]}, "height_over_the_clean_face's_outermost_heavy_atom_ang": 0.8, "binding_energy_eV": {"r²SCAN": 289.36, "HSE06": 289.39, "PBEsol": 289.42}, "shifts": [{"from": "free Ru(dmbd)(CO)3's C bonded to 2 H, C and Ru", "eV": {"r²SCAN": -0.46, "HSE06": -0.43, "PBEsol": -0.53}, "initial-state_part_in_r²SCAN_eV": 0.31, "final-state_part_in_r²SCAN_eV": -0.77}], "in_r²SCAN": {"bader_charge_without_and_with_the_hole_e": [-0.13, -1.22], "species'_gain_of_bader_electrons_with_the_hole": 0.06, "correction_for_the_hole's_images_already_included_eV": 3.19}}, {"line": "C 1s", "atom": "C4", "which_is": "C in Ru(dmbd)(CO)3 (which has no bond to the surface), bonded to O and Ru", "atoms_like_it_with_itself": 3, "bond_lengths_ang": {"O": [1.14], "Ru": [1.91]}, "height_over_the_clean_face's_outermost_heavy_atom_ang": 3.3, "binding_energy_eV": {"r²SCAN": 292.84, "HSE06": 293.3, "PBEsol": 292.76}, "shifts": [{"from": "free Ru(dmbd)(CO)3's C bonded to O and Ru", "eV": {"r²SCAN": -0.17, "HSE06": -0.14, "PBEsol": -0.24}, "initial-state_part_in_r²SCAN_eV": 0.52, "final-state_part_in_r²SCAN_eV": -0.69}], "in_r²SCAN": {"bader_charge_without_and_with_the_hole_e": [0.99, 0.42], "species'_gain_of_bader_electrons_with_the_hole": 0.07, "range_of_the_like_atoms'_initial-state_shifts_from_this_one_eV": [-0.04, 0.2], "correction_for_the_hole's_images_already_included_eV": 3.29}}, {"line": "C 1s", "atom": "C5", "which_is": "C in Ru(dmbd)(CO)3 (which has no bond to the surface), bonded to 3 C and Ru", "atoms_like_it_with_itself": 2, "bond_lengths_ang": {"C": [1.42, 1.44, 1.5], "Ru": [2.24]}, "height_over_the_clean_face's_outermost_heavy_atom_ang": 1.4, "binding_energy_eV": {"r²SCAN": 290.55, "HSE06": 290.63, "PBEsol": 290.62}, "shifts": [{"from": "free Ru(dmbd)(CO)3's C bonded to 3 C and Ru", "eV": {"r²SCAN": -0.47, "HSE06": -0.45, "PBEsol": -0.53}, "initial-state_part_in_r²SCAN_eV": 0.28, "final-state_part_in_r²SCAN_eV": -0.75}], "in_r²SCAN": {"bader_charge_without_and_with_the_hole_e": [0.01, -1.19], "species'_gain_of_bader_electrons_with_the_hole": 0.07, "range_of_the_like_atoms'_initial-state_shifts_from_this_one_eV": [0.0, 0.08], "correction_for_the_hole's_images_already_included_eV": 3.23}}, {"line": "C 1s", "atom": "C6", "which_is": "C in Ru(dmbd)(CO)3 (which has no bond to the surface), bonded to 3 H and C", "atoms_like_it_with_itself": 2, "bond_lengths_ang": {"H": [1.09, 1.09, 1.09], "C": [1.5]}, "height_over_the_clean_face's_outermost_heavy_atom_ang": 2.2, "binding_energy_eV": {"r²SCAN": 290.34, "HSE06": 290.35, "PBEsol": 290.27}, "shifts": [{"from": "free Ru(dmbd)(CO)3's C bonded to 3 H and C", "eV": {"r²SCAN": -0.58, "HSE06": -0.56, "PBEsol": -0.64}, "initial-state_part_in_r²SCAN_eV": 0.07, "final-state_part_in_r²SCAN_eV": -0.65}], "in_r²SCAN": {"bader_charge_without_and_with_the_hole_e": [-0.03, -1.11], "species'_gain_of_bader_electrons_with_the_hole": 0.06, "correction_for_the_hole's_images_already_included_eV": 3.28}}], "agreement_of_the_functionals": {"shifts_whose_sign_they_agree_on": 7, "shifts_whose_sign_they_disagree_on": 0, "their_mean_span": "0.11 eV, or 15% of the shifts' mean size"}, "clean_face's_top_atoms'_binding_energies_in_r²SCAN_eV": ["O bonded to H and 2 Al, 1.3 Å deep: 537.32", "O bonded to H and 2 Al, 2.4 Å deep: 537.54", "O bonded to H and Al, 0.0 Å deep: 536.31", "O bonded to H and Al, 0.5 Å deep: 537.19", "O bonded to H and 3 Al, 2.9 Å deep: 537.35", "O bonded to 3 Al, 2.8 Å deep: 535.97", "O bonded to 3 Al, 2.8 Å deep: 536.76", "O bonded to 2 Al, 2.5 Å deep: 535.84"], "structure": {"about": "In Å, with z along the outward normal. The atoms with lines are numbered, and the rest of the species and the slab's nearest atoms follow.", "cell_ang": [[10.363, 0.0, 0.0], [-0.074, 10.699, 0.0], [0.0, 0.0, 26.0]], "atoms": ["Ru1 0.00 0.00 0.00", "O2 -0.32 1.74 2.49", "C3 -1.88 0.70 -0.92", "C4 -0.18 1.09 1.56", "C5 -1.50 -1.63 -0.33", "C6 -1.70 -2.88 0.46", "C -0.56 -1.60 -1.42", "C -2.20 -0.42 -0.08", "C -3.20 -0.28 1.03", "H 0.04 -2.50 -1.53", "H -0.83 -1.13 -2.36", "H -0.80 -3.49 0.45", "H -1.99 -2.69 1.49", "H -2.49 -3.47 -0.02", "H -2.93 -0.86 1.92", "H -4.17 -0.64 0.67", "H -3.31 0.76 1.32", "H -2.30 1.66 -0.62", "H -1.80 0.57 -2.00", "C 1.35 -1.10 0.79", "O 2.15 -1.80 1.23", "C 1.06 1.22 -0.99", "O 1.65 2.05 -1.55", "H 1.72 -1.32 -2.01", "O -0.14 -1.25 -4.55", "O -2.57 0.57 -4.22", "Al 2.40 2.45 -3.81", "H -1.26 -3.79 -3.14", "H 5.59 0.11 -1.64", "O 4.99 -0.63 -1.73", "O 0.81 1.53 -4.13", "O 2.43 -1.60 -2.59", "O -2.16 -5.25 -2.31", "O 3.66 3.58 -3.06", "O 3.43 0.95 -3.65", "Al -1.72 -0.58 -5.21", "H -2.04 -6.01 -1.74", "H 3.37 4.42 -2.64", "O -1.27 -3.88 -4.11", "O 1.26 3.98 -4.17", "H -4.00 0.08 -4.37", "Al 0.13 -2.93 -4.98", "O 1.47 -3.86 -4.21", "Al -2.96 2.19 -4.70", "Al 2.89 -3.21 -3.33", "O -1.73 3.40 -4.12", "Al 0.80 0.18 -5.27"]}, "run_times": ["the ground state of a slab in VASP, in PBEsol and then r²SCAN and then HSE06, with its answer to a field (134 atoms): 778 s on 16 vCPUs (Intel Xeon).", "a core hole of a slab in VASP, in PBEsol and then r²SCAN and then HSE06, 6 runs (134 atoms): 467 to 967 s each on 16 vCPUs (AMD EPYC)."]}